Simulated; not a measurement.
{"formula": "LiMg2Ga", "space_group": "Fm-3m", "property": "orbital make-up of the electronic states", "method": {"name": "r²SCAN, with Löwdin's projections of the states", "program": "our DFT code", "known_error": "In our tests on 61 crystals, our DFT code and VASP agreed within 0.05 eV on a centre and 1 point on a share nine times in ten, but another choice of orbitals often changes a share by 10 to 60% of itself, and typically moves a centre by 0.1 eV, or by 0.3 for an early metal's d and 0.7 for a metal's p."}, "notes": ["Our DFT code projects the states on free atoms' orbitals, made orthogonal by Löwdin's method, and our own script averages over energy, so counts and shares are approximate.", "A shell's centre is the mean energy of the middle 80% of its filled states, over all its element's atoms, and its marks are the means around their 10% and 90% points. Its count includes its share of the bonds, so a formally empty shell has one too.", "Energies are from the Fermi level, and states are counted down to −17 eV. A shell may have gaps between its marks, so its centre is a mean and needn't be a level. Weight in a distant band can pull a mark far out, and the centre too.", "Densities of states are of both spins, and are converged to about 5%, except beside narrow peaks and in dips. Those at the Fermi level are averaged over about 0.1 eV, so beside a steep edge they take in its tail."], "caution": "Some of these results are doubtful; see the notes after them.", "structure": {"cell": {"a": 6.616}, "sites": [["Li", "4a", 0, 0, 0], ["Mg", "8c", 0.25, 0.25, 0.25], ["Ga", "4b", 0.5, 0.5, 0.5]], "relaxed_in": "r²SCAN", "starting_structure": "a measured one from the Crystallography Open Database"}, "values": {"filled_shells": {"Ga 4s": {"electrons_per_atom": 1.6, "centre_eV": -6.71, "lower_mark_eV": -8.2, "upper_mark_eV": -2.8}, "Ga 4p": {"electrons_per_atom": 4.0, "centre_eV": -2.58, "lower_mark_eV": -4.6, "upper_mark_eV": -0.8}}, "states_at_the_fermi_level_per_eV_per_atom": 0.22, "mean_states_per_eV_per_atom_in_ranges_from_the_fermi_level": {"−1.5 to 0 eV": 0.23, "−0.3 to 0 eV": 0.18, "0 to 0.3 eV": 0.23, "0 to 1.5 eV": 0.35}, "shares_at_the_fermi_level_percent": {"Ga 4p": 42, "Ga 4s": 6, "the rest": 52}, "states_at_the_fermi_level_per_eV_per_atom_of_its_element": {"Ga 4s": 0.055, "Ga 4p": 0.37}}, "ground_state": {"method": "r²SCAN", "program": "our DFT code", "energy_above_hull_meV_per_atom": 3, "magnetic_order": "none"}, "notes_on_the_results": {"notes": ["Within 1.5 eV of the Fermi level the density of states, per eV and atom and averaged over about 0.1 eV, is highest (0.49) at +1.30 eV. Within 1.5 eV of the Fermi level it is lowest (0.16) at −0.35 eV.", "The rest of the states lies in shells that aren't named, such as most elements' outer s, or in no orbital, as between the atoms. At the Fermi level it is so large that the named shells are a poor description. Most metals' empty p shells aren't projected on, so their neighbours' counts and shares take in part of that weight."]}, "run_times": {"this_property": ["Our DFT code, r²SCAN single point with density of states (4 atoms, 9×9×9 k-mesh, 17×17×17 k-mesh for the density of states): 9 s on 4 vCPUs (AMD EPYC)."]}}